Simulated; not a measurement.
{"formula": "BaRuVO6", "space_group": "P312", "property": "magnetic ground state among collinear orders", "method": {"name": "r²SCAN", "program": "dft", "known_error": "On insulators without a U in our tests, it told rightly whether a magnet has a net moment or is an antiferromagnet in 124 of 135, missed measured ordered moments by 0.4 μB on average, and gave an order to 9 of 22 that really have none. Its competing phases and elements may have used any of our builds. Put on one zero, their energies agreed within 0.13 meV per atom in nine of ten, but about one magnetic run in fifty ended in another state."}, "notes": ["The moments are spins alone, and a site's is that within a sphere whose radius is about 0.4 of its atom's shortest bond. That holds only a third to three quarters of a 4d or 5d ion's spin."], "caution": "Some of these results are doubtful; see the notes after them.", "values": {"magnetic_order": "antiferromagnetic", "kind_of_order_is_decided_in_this_method": true, "net_moment_μB_per_formula_unit": 0.0, "site_moments_μB": {"Ru": [1.51, -1.51], "V": [0.04, -0.04], "O": [0.09, -0.09]}, "list_of_orders": [{"order": "the ground state's order (spins opposed in 2/3 of the Ru–Ru pairs at 5.12 Å and none at 5.71 Å)", "energy_meV_per_magnetic_atom": -25}, {"order": "spins opposed in 2/3 of the Ru–Ru pairs at 5.12 Å and all at 5.71 Å", "energy_meV_per_magnetic_atom": -25}, {"order": "spins opposed in none of the Ru–Ru pairs at 5.12 Å and all at 5.71 Å", "energy_meV_per_magnetic_atom": -1.8}, {"order": "parallel spins", "energy_meV_per_magnetic_atom": 0}]}, "structure": {"cell": {"a": 5.124, "c": 5.697}, "sites": [["Ba", "1a", 0, 0, 0], ["Ru", "1d", "1/3", "2/3", 0.5], ["V", "1f", "2/3", "1/3", 0.5], ["O", "6l", 0.3969, 0.009, 0.312]], "relaxed_in": "r²SCAN", "starting_structure": "a calculated one from the Alexandria database"}, "ground_state": {"method": "r²SCAN", "program": "dft", "energy_above_hull_meV_per_atom": 83}, "notes_on_the_results": {"notes": ["By their coarse meshes of k-points, the list's energies can be several meV off.", "Spins are opposed in 2/3 of the Ru–Ru pairs at 5.12 Å and in none at 5.70 Å. The spins form alternating (100) layers, 4.4 Å apart.", "This is the lowest state found from five collinear starts. The list's distances and energies, per Ru, are from rougher runs with fewer k-points, on the structure relaxed from parallel spins. With the two compared states relaxed and with the full k-points, this state lies 26 meV per Ru below parallel spins. The list leaves out the state without moments, which lies at +813.", "By our own fit to the orders' energies, the Ru–Ru pairs at 5.12 Å favour opposed spins, yet this order has 1/3 of them parallel. So a non-collinear order, which this search leaves out, is likely to be lower.", "Without a U, the gap in r²SCAN of a compound with moments on an open d shell can be several times too narrow.", "The ground state leaves out spin–orbit coupling, which is strong on Ru, and can change or remove the moments, and with them the order and any gap."]}}